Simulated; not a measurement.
{"formula": "TlCl", "space_group": "Pm-3m", "property": "the optical frequencies, with the atoms that move in each", "method": {"name": "lattice dynamics at Γ, starting from the crystal as relaxed in revPBE", "program": "our DFT code", "run_in": "revPBE", "as_run": ["Our DFT code calculated the vibrations at Γ by perturbation theory in revPBE, for the relaxed crystal."], "by_quantity": ["highest phonon at Γ without LO–TO splitting: revPBE; negative for an imaginary frequency, so the structure is unstable in this method"], "in_general": "The harmonic frequencies at the zone centre of the primitive cell are calculated in the ground state's own method and magnetic order, for a metal or an insulator. They leave out the longitudinal shift, anharmonicity and the rest of the zone, so they can't show that a crystal is stable. Against 15 or more crystals' measurements, r²SCAN's and HSE06's highest frequency was typically 2 or 3% off, more if soft. Our DFT code gives the force constants, or VASP the forces on displaced atoms, from which our own scripts take them. The scripts impose the crystal's symmetry and the acoustic sum rule, and find the modes.", "caveats": ["An imaginary frequency means that in revPBE the crystal would distort along that vibration."]}, "notes": ["Our DFT code calculated the vibrations at Γ by perturbation theory in revPBE, for the relaxed crystal."], "caution": "Some of these results are doubtful; see the notes after them.", "values": {"lowest_optical_vibration_at_Γ_in_cm⁻¹": -37, "highest_vibration_at_Γ_without_the_longitudinal_shift_in_cm⁻¹": -37}, "structure": {"cell": {"a": 4.003}, "sites": [["Tl", "1a", 0, 0, 0], ["Cl", "1b", 0.5, 0.5, 0.5]], "relaxed_in": "revPBE", "starting_structure": "a measured one from the Crystallography Open Database"}, "notes_on_the_results": {"notes": ["Optical vibrations at Γ in cm⁻¹: 37i (×3). Its kinetic energy is 85% Cl and 15% Tl. In a polar crystal these are the transverse frequencies.", "An imaginary frequency means that in revPBE the crystal would distort along that vibration. Moving the atoms along the vibration at 37i cm⁻¹ would lower the space group to P4mm, R3m or Amm2, or further, depending on how its components are combined.", "With an imaginary vibration, no element's frequency in step with its copies is given, nor the root mean square of all."]}, "run_times": {"this_calculation": ["Our DFT code, revPBE DFPT Γ-point phonons with their ground state (2 atoms, 256 k-points): 4 s on 4 vCPUs (Intel Xeon)."]}}